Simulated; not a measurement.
{"formula": "HfSiO4", "space_group": "I4_1/amd", "property": "a dopant's or impurity's charge states, levels and formation energy", "of": {"defect": "Sr on Hf's site"}, "series": ["Guests on Hf's site in HfSiO4 (I4_1/amd)", "Sr on Hf's site in different crystals"], "results": {"r²SCAN": {"method": {"name": "r²SCAN supercell at one k-point, searched from several starting structures in PBEsol, corrected for its size, and set against HSE06's band edges, with the energies of the states that are stable or nearly so from a larger supercell of 252 atoms", "program": "VASP 6.6.1 for the supercells and the alignment of the band edges, and our DFT code for the host's permittivities, gap in HSE06 and competing phases, with our own scripts for the search, the relaxations and the size correction", "known_error": "As it's run here, against 16 measured levels of s and p elements on a site (12 in Si or Ge), this method was 0.09 eV off on average, or 7% of the gap (34% at worst), where guessing mid-gap is 31% off. That passed our mark. It gave no value for 2 more. The tests of the method as it's run here weren't blind: the calculation, and our rules for which values count, were refined after results on those cases had been seen, though nothing was fitted to them. Localised holes have come out as much as 0.8 eV too deep, which for Zn in Ga₂O₃ was 108% of the measured depth. Formation energies were checked only for 8 interstitial 3d metals in Si, and were 0.43 eV (16%) from measured ones on average, and mostly too low.", "formation_energies": "They are VASP's, all lowered by 0.04 eV, which is our DFT code's difference from it on single points at a charge of −2, each with its own elements. That is because VASP's PAW files here are lighter."}, "values": {"host_band_gap_in_HSE06_eV": 7.25, "stable_charges": [0, -1, -2], "further_charges_may_be_stable": true, "transition_levels": [{"charges": "0/-1", "above_valence_band_eV": null, "below_conduction_band_eV": null}, {"charges": "-1/-2", "rests_on": "the carrier's orbital in the distorted cell without it, which avoids self-interaction", "above_valence_band_eV": 1.37, "below_conduction_band_eV": 5.88, "kind": "hole localised at the defect"}], "formation_energy_with_fermi_level_at_valence_band_top_eV": {"0": 6.74, "-1": 6.82, "-2": 8.19}, "formation_energy_with_fermi_level_in_mid_gap_eV": 0.94, "growth_for_these_energies": {"favours_the_defect": "most", "chemical_potentials_from_elements_at_0_K_eV": {"Sr": -6.17, "Hf": -9.45}, "in_equilibrium_with": ["O₂ gas at 1000 K and 1 bar", "solid SrHfSi₂O₇ from OQMD"]}, "unpaired_electrons": {"0": 0, "-1": 1, "-2": 0}, "capture_of_a_carrier": {"charge_before": -1, "captures": "electron", "zero_phonon_line_eV": 5.88, "relaxation_energy_eV": 1.18, "mean_phonon_energy_meV": 77, "huang_rhys_factor": 15.2, "classical_barrier_to_nonradiative_capture_eV": 4.68, "emission_peak_if_radiative_eV": 4.7, "emission_width_at_300_K_eV": 0.75}}, "bader_charges": {"method": "Bader's partition of r²SCAN's density in our DFT code, on VASP's structures and spins, in units of e. They are usually much smaller than formal charges.", "by_the_cell's_charge": {"0": {"guest": 1.61, "atom_that_it_replaces": 2.81, "nearest_neighbours": [{"element": "O", "count": 8, "mean_charge": -1.38, "in_the_perfect_crystal": -1.53}]}, "−2": {"guest": 1.61, "atom_that_it_replaces": 2.81, "nearest_neighbours": [{"element": "O", "count": 8, "mean_charge": -1.55, "in_the_perfect_crystal": -1.53}]}}}, "second_code": {"method": "Our DFT code repeated the stable states in r²SCAN as single points on VASP's structures and spins, with its own PAW files and its own energies of the elements. It then searched each for a lower electronic state, with the spin free and the atoms held. The structures, the band edges, any change in a larger supercell and any hydrogen-like estimate are taken from the first calculation, so those aren't checked. For a localised carrier only the closed shell at its structure was repeated, since its energy is taken from that.", "levels_above_valence_band": {"(−1/−2)": {"VASP_eV": 1.37, "dft_eV": 1.37, "difference_as_percent_of_the_gap": 0.0}}, "formation_energy_from_the_elements_in_mid_gap": {"VASP_eV": 4.27, "dft_eV": 4.23, "difference_as_percent": -0.9}, "search_by_charge": {"0": "It found no state more than 0.05 eV lower.", "−2": "It found no state more than 0.05 eV lower."}}}, "HSE06": {"method": {"name": "HSE06 supercell at one k-point, with the atoms relaxed from where r²SCAN left them after a search in PBEsol, and corrected for its size, with r²SCAN's changes of energy in a larger supercell of 252 atoms", "program": "Our DFT code, after the semilocal runs in VASP 6.6.1, with our own scripts for the search, the relaxations and the size correction", "known_error": "As it's run here, against 18 measured levels of s and p elements on a site (13 in Si or Ge), this method was 0.08 eV off on average, or 9% of the gap (36% at worst), and mostly too high, where guessing mid-gap is 32% off. That passed our mark. The tests of the method as it's run here weren't blind: the calculation, and our rules for which values count, were refined after results on those cases had been seen, though nothing was fitted to them. It usually binds a localised hole less deeply than the study in r²SCAN does."}, "values": {"host_band_gap_eV": 7.25, "stable_charges": [0, -2], "further_charges_may_be_stable": true, "transition_levels": [{"charges": "0/-2", "above_valence_band_eV": 0.89, "below_conduction_band_eV": 6.35}]}}, "DD-RSH-CAM": {"method": {"name": "DD-RSH-CAM supercell at one k-point, with the atoms relaxed from where r²SCAN left them after a search in PBEsol, and corrected for its size, with r²SCAN's changes of energy in a larger supercell of 252 atoms", "program": "Our DFT code, after the semilocal runs in VASP 6.6.1, with our own scripts for the search, the relaxations and the size correction", "known_error": "As it's run here, against 16 measured levels of s and p elements on a site (13 in Si or Ge), this method was 0.10 eV off on average, or 10% of the gap (42% at worst), and mostly too high, where guessing mid-gap is 31% off. That passed our mark. It gave no value for 2 more. The tests of the method as it's run here weren't blind: the calculation, and our rules for which values count, were refined after results on those cases had been seen, though nothing was fitted to them. Localised holes have come out over 1 eV too deep, which for Li in MgO is over 150% of the measured depth."}, "values": {"host_band_gap_eV": 8.89, "stable_charges": [0, -1, -2], "further_charges_may_be_stable": true, "transition_levels": [{"charges": "0/-1", "above_valence_band_eV": 1.86, "below_conduction_band_eV": 7.03}, {"charges": "-1/-2", "above_valence_band_eV": 2.01, "below_conduction_band_eV": 6.88}], "capture_of_a_carrier": {"charge_before": -1, "captures": "electron", "zero_phonon_line_eV": 6.88, "relaxation_energy_eV": 1.53, "mean_phonon_energy_meV": 80, "huang_rhys_factor": 19.0, "classical_barrier_to_nonradiative_capture_eV": 4.67, "emission_peak_if_radiative_eV": 5.35, "emission_width_at_300_K_eV": 0.86}}}}, "formation_energy_from_the_elements_in_mid_gap": {"about": "The guest comes from its element at 0 K, and any atom that it replaces returns to its own, so no compound limits their chemical potentials. The Fermi level is in the middle of HSE06's gap, and each method has its own lowest charge there. The elements have r²SCAN's structures and magnetic orders in each method, but for weak moments and moves worth under 0.05 eV, and any change that r²SCAN found in a larger supercell is added in each. Unless it's noted otherwise, the r²SCAN and rev-vdW-DF2 values are VASP's, shifted by our DFT code's difference from it on single points in r²SCAN. The HSE06 value comes from the same code and supercells as its levels, with no dispersion forces. The rev-vdW-DF2 value comes from single points in VASP on r²SCAN's structures and spins, at each charge within 0.5 eV of the lowest in r²SCAN. HSE06's and rev-vdW-DF2's formation energies haven't been checked against measurements. HSE06's value rests on elemental Hf, and a hybrid is poorly suited to a metal with partly filled d bands.", "r²SCAN": {"program": "VASP, shifted towards our DFT code", "charge": -2, "energy_eV": 4.23}, "HSE06": {"program": "our DFT code", "charge": -2, "energy_eV": 4.32, "by_charge_with_fermi_level_at_valence_band_top_eV": {"0": 9.78, "−2": 11.57}}, "rev-vdW-DF2": {"program": "VASP, shifted towards our DFT code", "charge": -2, "energy_eV": 4.1}, "agreement": {"on_the_sign": "they agree", "spread_eV": 0.22, "spread_as_percent_of_the_mean_size": 5}}, "explaining_quantities": {"about": "These are for the first supercell, and the charges that came out stable, except those whose energy is only an estimate. Each functional relaxes from the last one's structure, and stops once it's predicted to gain under 8 meV more (16 in r²SCAN, after its first step), so distances may be a few hundredths of an Å off its own minimum, or still the last one's. One k-point can split bonds that should be equal, by as much as 6% for a soft centre in a narrow gap, and so a splitting of that size doesn't show a real distortion. A guest's move off its site may be false too. Orbitals are Kohn–Sham ones at the supercell's one k-point, which misses the band edges, and count from that functional's own valence-band top with no correction for the cell's charge, so they aren't transition levels. The nearest atoms needn't all be bonded.", "host_band_edges_on_r²SCAN's_structure_with_the_mean_potentials_aligned": {"r²SCAN": {"valence_band_top_eV": 0.0, "conduction_band_bottom_eV": 5.95}, "HSE06": {"valence_band_top_eV": -0.82, "conduction_band_bottom_eV": 6.43}}, "host_static_permittivity_in_r²SCAN_principal_values": [11.6, 11.6, 11.6], "r²SCAN": {"moments_and_shares": "within VASP's atomic spheres", "nearest_atoms_of_the_replaced_atom_Å": {"O": [2.11, 2.11, 2.11, 2.11, 2.26, 2.26, 2.26, 2.26]}, "by_charge": {"0": {"nearest_atoms_Å": {"O": [2.26, 2.33, 2.35, 2.39, 2.47, 2.5, 2.54]}, "guest_off_its_site_Å": 0.21, "largest_move_of_a_host_atom_Å": 0.93, "the_cell's_moment_μB": 0, "highest_filled_orbital": {"eV": 0.03, "percent_on_the_guest": 0}, "lowest_empty_orbital": {"eV": 3.11, "percent_on_the_guest": 0}}, "-1": {"nearest_atoms_Å": {"O": [2.26, 2.3, 2.3, 2.36, 2.45, 2.49, 2.49, 2.5]}, "guest_off_its_site_Å": 0.07, "largest_move_of_a_host_atom_Å": 0.23, "percent_of_the_trapped_carrier_on_the_guest": 1}, "-2": {"nearest_atoms_Å": {"O": [2.3, 2.3, 2.31, 2.31, 2.48, 2.49, 2.49, 2.49]}, "guest_off_its_site_Å": 0.01, "largest_move_of_a_host_atom_Å": 0.23, "the_cell's_moment_μB": 0, "highest_filled_orbital": {"eV": 0.09, "percent_on_the_guest": 2}, "lowest_empty_orbital": {"eV": 5.93, "percent_on_the_guest": 0}}}}, "HSE06": {"moments_and_shares": "Hirshfeld's and Voronoi's, in our DFT code", "nearest_atoms_of_the_replaced_atom_Å": {"O": [2.12, 2.12, 2.12, 2.12, 2.26, 2.26, 2.26, 2.26]}, "by_charge": {"0": {"nearest_atoms_Å": {"O": [2.26, 2.33, 2.35, 2.38, 2.46, 2.49, 2.54]}, "guest_off_its_site_Å": 0.21, "largest_move_of_a_host_atom_Å": 0.96, "the_cell's_moment_μB": 0, "highest_filled_orbital": {"eV": 0.06, "percent_on_the_guest": 0}, "lowest_empty_orbital": {"eV": 5.36, "percent_on_the_guest": 0}}, "-2": {"nearest_atoms_Å": {"O": [2.29, 2.29, 2.3, 2.3, 2.48, 2.48, 2.48, 2.48]}, "guest_off_its_site_Å": 0.0, "largest_move_of_a_host_atom_Å": 0.22, "the_cell's_moment_μB": 0, "highest_filled_orbital": {"eV": 0.15, "percent_on_the_guest": 2}, "lowest_empty_orbital": {"eV": 7.21, "percent_on_the_guest": 0}}}}, "DD-RSH-CAM": {"moments_and_shares": "Hirshfeld's and Voronoi's, in our DFT code", "nearest_atoms_of_the_replaced_atom_Å": {"O": [2.13, 2.13, 2.13, 2.13, 2.26, 2.26, 2.26, 2.26]}, "by_charge": {"0": {"nearest_atoms_Å": {"O": [2.27, 2.32, 2.36, 2.38, 2.47, 2.51, 2.53]}, "guest_off_its_site_Å": 0.2, "largest_move_of_a_host_atom_Å": 0.98, "the_cell's_moment_μB": 0, "highest_filled_orbital": {"eV": 0.07, "percent_on_the_guest": 0}, "lowest_empty_orbital": {"eV": 7.59, "percent_on_the_guest": 1}}, "-1": {"nearest_atoms_Å": {"O": [2.26, 2.3, 2.3, 2.37, 2.44, 2.48, 2.48, 2.5]}, "guest_off_its_site_Å": 0.09, "largest_move_of_a_host_atom_Å": 0.24, "the_cell's_moment_μB": 1, "moment_on_the_guest_μB": 0.01, "highest_filled_orbital": {"eV": 0.18, "percent_on_the_guest": 2}, "lowest_empty_orbital": {"eV": 3.63, "percent_on_the_guest": 1}}, "-2": {"nearest_atoms_Å": {"O": [2.31, 2.31, 2.31, 2.31, 2.48, 2.48, 2.48, 2.48]}, "guest_off_its_site_Å": 0.0, "largest_move_of_a_host_atom_Å": 0.23, "the_cell's_moment_μB": 0, "highest_filled_orbital": {"eV": 0.16, "percent_on_the_guest": 2}, "lowest_empty_orbital": {"eV": 8.84, "percent_on_the_guest": 0}}}}}, "structure": {"host": {"relaxed_in": "r²SCAN", "relaxed_by": "our DFT code", "origin_choice": 2, "cell": {"a": 6.581, "c": 5.971}, "sites": [["Hf", "4a", 0, 0.75, 0.125], ["Si", "4b", 0, 0.25, 0.375], ["O", "16h", 0, 0.0654, 0.1948]], "starting_structure": "a measured one from the Crystallography Open Database"}, "defect_in_r²SCAN": {"supercell_vectors_Å": [[6.581, -6.581, 5.971], [6.581, 6.581, 5.971], [-6.581, -6.581, 5.971]], "the_16_nearest_atoms_from_the_guest_by_charge_Å": {"0": [["O", -2.2, 0.17, -0.41], ["O", 0.26, -2.22, 0.31], ["O", 1.92, 0.65, -1.15], ["O", 0.18, 2.33, 0.26], ["O", -1.16, 0.09, 2.09], ["O", 1.47, 0.08, 1.98], ["O", 0.16, -1.28, -2.14], ["O", 0.86, 1.2, -2.07], ["Si", 0.18, 0.09, 2.97], ["Si", 0.31, -0.09, -3.14], ["Hf", -3.13, 0.13, 1.47], ["Hf", 0.18, -3.24, -1.53], ["Si", 0.19, -3.31, 1.46], ["Si", -3.3, 0.11, -1.56], ["Si", 0.17, 3.43, 1.42], ["Hf", 0.21, 3.47, -1.51]], "-1": [["O", 0.0, -2.23, 0.37], ["O", -2.27, 0.1, -0.35], ["O", 2.27, 0.11, -0.35], ["O", -0.01, 2.31, 0.46], ["O", 0.0, -1.24, -2.11], ["O", 1.31, 0.08, 2.11], ["O", -1.31, 0.07, 2.11], ["O", 0.0, 1.39, -2.08], ["Si", 0.0, 0.08, -3.03], ["Si", 0.0, 0.07, 3.04], ["Hf", 0.0, -3.2, -1.49], ["Hf", 3.27, 0.07, 1.5], ["Hf", -3.27, 0.07, 1.5], ["Si", 0.0, -3.32, 1.52], ["Si", -3.37, 0.07, -1.5], ["Si", 3.37, 0.07, -1.5]], "-2": [["O", 0.0, -2.27, 0.37], ["O", 2.27, 0.03, -0.37], ["O", -2.28, 0.01, -0.36], ["O", -0.01, 2.28, 0.37], ["O", 0.0, -1.3, -2.11], ["O", 1.31, 0.01, 2.12], ["O", -0.01, 1.32, -2.11], ["O", -1.31, 0.0, 2.12], ["Si", 0.0, 0.01, -3.04], ["Si", 0.0, 0.0, 3.04], ["Hf", 0.0, -3.26, -1.49], ["Hf", 3.26, 0.01, 1.49], ["Hf", -3.27, 0.01, 1.49], ["Hf", 0.0, 3.27, -1.48], ["Si", 0.0, -3.38, 1.51], ["Si", 3.38, 0.01, -1.51]]}}}, "notes": {"on all the methods": ["Charges from 0 to −2 were calculated, in a supercell of 96 atoms whose images lie 11.1 Å apart. There, at one mean-value k-point, away from Γ, VASP relaxed 29 defect structures with PBEsol, and then, with r²SCAN, the best at each charge that the defect held. A relaxation stops, often at its first step in the second functional, once it is predicted to gain under 4 meV more in the first or 8 meV in the second (16 after its first step), and that gain is counted. One that runs out of steps may have up to 50 meV left. The size correction (after Kumagai and Oba) uses a static permittivity of 11.6. Of the structures in PBEsol, 16 began from random distortions, at charges of 0 and −2, and twelve of these came to no usable end. Where PBEsol left other forms near the best there, the lowest few were relaxed in r²SCAN too. That stage found no clearly lower state that is counted.", "No run was made at a positive charge, since the search stops where PBEsol shows no level of the defect's own for more holes, so such a state isn't ruled out.", "This Sr has no valence electron left to give once the defect's charge is −2, so at 0 the further holes are on the host's atoms.", "Only the nearest neighbours are listed, so longer bonds may be left out.", "Every value leaves out spin–orbit coupling, which in r²SCAN hardly changes the host's gap.", "The host was relaxed with its symmetry kept. On a coarser k-mesh that both codes took, VASP's gap with the supercell's PAW files differs from our DFT code's in HSE06 by −0.108 eV (−1.5%), and in DD-RSH-CAM by −0.195 eV (−2.2%). The conduction-band bottom is set by our DFT code's gap, so depths below it from VASP's cells would change by as much against VASP's own.", "DD-RSH-CAM's share of exact exchange comes from the electronic permittivity in r²SCAN, and wasn't made self-consistent. Fitted to the screening in the random-phase approximation on r²SCAN's bands, its inverse range is 1.49 Å⁻¹.", "The search can still miss a lower structure. In 91 settled defects of a random sample, twelve further random starting structures at each charge that they held lowered the least energy at some Fermi level by over 0.1 eV in 11, in r²SCAN's first supercell. The median of those falls was 0.4 eV (17% of the gap), and the largest 1.9 eV. Counting unstable charges too, 27 of 424 states fell by over 0.1 eV. This record's values include no such further random structures.", "To scale any error here, 0.1 eV is 1.4% of this crystal's gap in HSE06. The tests and other runs of ours that the methods' notes cite mostly used earlier builds of the programs."], "on r²SCAN": ["Aligned by the mean electrostatic potential, HSE06's valence-band top lies 0.82 eV below r²SCAN's, and its conduction-band bottom 0.48 eV above r²SCAN's, whose gap is 5.95 eV with the supercell's settings. Unless it is said below, a deep level stays put while those edges move, so its depth changes by that edge's shift.", "With r²SCAN, VASP also relaxed the states that are stable or nearly so in a larger supercell, of 252 atoms whose images lie 14.5 Å apart, and corrected them likewise. That changed their energies by −0.06 eV at 0, −0.09 eV at −1 with the hole trapped and −0.03 eV at −2. The results include those changes, while the structures and the relaxation that follows a capture are the first cell's. Any other charge takes the change of the nearest one that was repeated without a trapped carrier. Counting from the valence-band top, the first cell alone gave (0/−1) unsettled at 0.11 eV; (−1/−2) at 1.32 eV.", "The level (0/−1) isn't settled, since if the localised hole comes out too deep, it comes out too near the valence band. The crossing (0/−2) doesn't depend on that, and lies 0.73 eV above the valence-band top. At the level (−1/−2) the hole is localised on a single O (one with 1 Hf, 1 Si and 1 Sr neighbours). Its energy is taken from the orbital that it empties, in the distorted cell with that orbital filled, since r²SCAN would spread it out, and moves with the valence-band top from r²SCAN to HSE06.", "At a charge of −2, it has 8 O at 2.30 to 2.49 Å, where Hf had 8 O at 2.12 to 2.26 Å. At a charge of −1 the defect has the localised hole. 76% of its orbital is on one O. The O's bond to Si, of 1.59 Å, lengthens by 0.08 Å, its bond to Hf, of 2.10 Å, lengthens by 0.19 Å, and its bond to Sr, of 2.31 Å, lengthens by 0.05 Å.", "At a charge of −1 the defect can capture an electron from the conduction-band bottom, which frees 5.88 eV. The atoms then move, by 2.0 amu^½ Å in mass-weighted distance, and give 1.18 eV to phonons, so the emission peaks at 4.70 eV. Of that relaxation, 0.37 eV is the correction for the cell's size, mostly for the ions' polarisation beyond it. The motion and its forces are only those within the cell. By the forces that set off that motion, the phonons' mean energy is 77 meV, and so the Huang–Rhys factor is 15. That makes the band 0.71 eV wide at half its height in the cold, and 0.75 eV at 300 K. The two states' parabolas cross 4.7 eV up, which is the classical barrier to capture without light. Any error in HSE06's gap passes into these energies. Stiff modes rule the phonons' mean energy, so the Huang–Rhys factor is a lower bound. The electron is taken from its band's edge, though by this method it first traps itself in this crystal, by 0.55 eV, which would lower the zero-phonon line by as much. In our tests of an earlier version of this method in GaN, emission peaks were 0.15 to 0.9 eV too low, or 4 to 26% of its gap.", "By this method a hole also traps itself in the perfect crystal, by 0.36 eV, so no more than the rest of its depth binds it to the defect.", "These numbers aren't settled, and are only for information. Counted from the valence-band top, the runs put the level (0/−1) at 0.08 eV.", "O₂ is taken as no richer than at 1000 K and 1 bar, and all else is at 0 K. With the Fermi level less than 3.15 eV below the conduction-band bottom its energy is below zero, so it would form until it had pushed the Fermi level back.", "The charge −1 may not be stable, since its hole moves with a band edge that may lie far beyond HSE06's. HSE06 often makes so wide a gap too narrow, by a few tenths of an eV or, in the widest, by over 2 eV, so levels may lie further from one edge or both than is given, and one just inside the true gap may be missed. The edges' error also passes into the formation energies of charged states, and of those with a shallow or localised carrier.", "The chemical potentials rest on energies at 0 K in r²SCAN, by our DFT code, of the elements, the host and any competing phases, each relaxed within its symmetry and searched for lower magnetic states in small cells. Those phases were picked from lists of known and predicted crystals by earlier calculations and learned potentials' estimates, so one may have been missed. Unmeasured cells that seem to be only the host with a little of the guest weren't counted.", "The formation energy depends only on the difference between the two chemical potentials, and other pairs may give the same.", "The potentials depend on a compound of which our lists have no measured structure. If it isn't really so stable, the defect would usually cost less.", "Between the charges 0 and −2 this Sr's Bader charge changes by only 0.01 e, so the carriers that make that difference probably lie mostly on the host's atoms."], "on HSE06": ["Our DFT code then relaxed the perfect cell and four of the defect's structures in HSE06, on the same lattice. The perfect cell's atoms moved by up to 0.01 Å, which gained 0.07 eV, and the defect's structures were given the same moves beforehand. The valence-band top and the gap of 7.24 eV are HSE06's by our DFT code for the crystal's own cell, whose atoms were relaxed likewise, but on a k-mesh and with its symmetry kept. That hardly changed the gap.", "At each structure's end our DFT code searched for a lower electronic state, with the net spin free. The atoms were held in that search, so it can miss a state that is lower only once they have moved. For the states that count it found none more than 0.03 eV lower.", "With r²SCAN, VASP also relaxed the states that are stable or nearly so in a larger supercell, of 252 atoms whose images lie 14.5 Å apart, and corrected them likewise. That changed their energies by −0.06 eV at 0, −0.09 eV at −1 and −0.03 eV at −2. HSE06 wasn't run in that cell, and its energies at those charges are given the same changes. Any other charge takes the change of the nearest one that was repeated without a trapped carrier. Where its own hole is spread and not trapped, that state takes the change of the one without it.", "As the Fermi level rises through the gap, the defect's charge goes from 0 to −2. (0/−2) lies 0.89 eV above the valence-band top and 6.35 eV below the conduction-band bottom. It takes more than one electron at once (negative U), and there the charge −1 lies 0.11 eV higher. No positive state was found to be stable in the gap.", "Counting from the valence-band top, the study from r²SCAN's energies, in the same gap, has (0/−1) unsettled at 0.08 eV; (−1/−2) at 1.37 eV. That study's energy at a charge of −1 isn't plain r²SCAN's, whose self-interaction tends to spread a carrier. The trapped hole's energy is taken from its orbital, as calculated in the same structure without that carrier.", "At a charge of −2, it has 8 O at 2.29 to 2.48 Å, where Hf had 8 O at 2.12 to 2.26 Å.", "The defect's own relaxation in HSE06 gained 0.07 eV at 0, 0.02 eV at −1 and 0.03 eV at −2. With self-interaction taken out, the study in r²SCAN traps a hole 1.37 eV from the valence-band top, at a charge of −1. Methods can differ by half an eV or more on such a carrier, even on one structure.", "The following capture's numbers are only for information, and aren't settled, since one of its two states isn't counted as stable. At a charge of 0 the defect can capture an electron from the conduction-band bottom, which frees 6.24 eV. The atoms then move, by 7.1 amu^½ Å in mass-weighted distance, and give 4.86 eV to phonons, so the emission peaks at 1.39 eV. Of that relaxation, 0.35 eV is the correction for the cell's size, mostly for the ions' polarisation beyond it. The motion and its forces are only those within the cell. By the forces that set off that motion, the phonons' mean energy is 87 meV, and so the Huang–Rhys factor is 56. That makes the band 1.53 eV wide at half its height in the cold, and 1.58 eV at 300 K. The two states' parabolas cross 0.10 eV up, which is the classical barrier to capture without light. Any error in HSE06's gap passes into these energies. This capture is at the level (0/−1), 1.00 eV above the valence-band top and 6.24 eV below the conduction-band bottom. That isn't among the levels above, since the state at a charge of −1 misses being stable by 0.11 eV where it comes nearest. In that state, with one unpaired electron and 70% of the atoms' spin on one O, it has 8 O at 2.24 to 2.49 Å, where Hf had 8 O at 2.12 to 2.26 Å.", "HSE06 often makes so wide a gap too narrow, by a few tenths of an eV or, in the widest, by over 2 eV, so levels may lie further from one edge or both than is given, and one just inside the true gap may be missed."], "on DD-RSH-CAM": ["Our DFT code then relaxed the perfect cell and four of the defect's structures in DD-RSH-CAM, on the same lattice. The perfect cell's atoms moved by up to 0.01 Å, which gained 0.30 eV, and the defect's structures were given the same moves beforehand. The valence-band top and the gap of 8.89 eV are DD-RSH-CAM's by our DFT code for the crystal's own cell, whose atoms were relaxed likewise, but on a k-mesh and with its symmetry kept. That narrowed the gap by 0.03 eV. DD-RSH-CAM's share of exact exchange falls from 100% at short range to 27% at long range, which is the inverse of the crystal's electronic permittivity, and is half way between at 0.3 Å. Where a band edge is made of d levels whose shell isn't full, DD-RSH-CAM's gap can be far too wide: by 1 to 3 eV in the monoxides from MnO to NiO (Liu et al., 2020, J. Phys.: Condens. Matter 32, 015502). In our tests it is 0.7 eV too wide in TiO₂, whose shell is empty, and in LiCoO₂, whose cobalt has no moment, it is 6.5 eV where HSE06 gives 4.2.", "At each structure's end our DFT code searched for a lower electronic state, with the net spin free. The atoms were held in that search, so it can miss a state that is lower only once they have moved. For the states that count it found none more than 0.03 eV lower.", "With r²SCAN, VASP also relaxed the states that are stable or nearly so in a larger supercell, of 252 atoms whose images lie 14.5 Å apart, and corrected them likewise. That changed their energies by −0.06 eV at 0, −0.09 eV at −1 and −0.03 eV at −2. DD-RSH-CAM wasn't run in that cell, and its energies at those charges are given the same changes. Any other charge takes the change of the nearest one that was repeated without a trapped carrier. Where its own hole is spread and not trapped, that state takes the change of the one without it.", "As the Fermi level rises through the gap, the defect's charge goes from 0 to −1, then −2. (0/−1) lies 1.86 eV above the valence-band top and 7.03 eV below the conduction-band bottom. (−1/−2) lies 2.01 eV above the valence-band top and 6.88 eV below the conduction-band bottom. No positive state was found to be stable in the gap.", "Counting from the valence-band top, the study from r²SCAN's energies, in HSE06's gap of 7.2 eV, has (0/−1) unsettled at 0.08 eV; (−1/−2) at 1.37 eV. That puts (−1/−2) 5.88 eV below HSE06's conduction-band bottom. That study's energy at a charge of −1 isn't plain r²SCAN's, whose self-interaction tends to spread a carrier. The trapped hole's energy is taken from its orbital, as calculated in the same structure without that carrier.", "At a charge of −2, it has 8 O at 2.31 to 2.48 Å, where Hf had 8 O at 2.13 to 2.26 Å. At a charge of −1, with one unpaired electron and 84% of the atoms' spin on one O, it has 8 O at 2.26 to 2.50 Å, where Hf had 8 O at 2.13 to 2.26 Å.", "The defect's own relaxation in DD-RSH-CAM gained 0.12 eV at 0, 0.04 eV at −1 and 0.01 eV at −2. With self-interaction taken out, the study in r²SCAN traps a hole 1.37 eV from the valence-band top, at a charge of −1. Methods can differ by half an eV or more on such a carrier, even on one structure.", "At a charge of −1 the defect can capture an electron from the conduction-band bottom, which frees 6.88 eV. The atoms then move, by 2.3 amu^½ Å in mass-weighted distance, and give 1.53 eV to phonons, so the emission peaks at 5.35 eV. Of that relaxation, 0.37 eV is the correction for the cell's size, mostly for the ions' polarisation beyond it. The motion and its forces are only those within the cell. By the forces that set off that motion, the phonons' mean energy is 80 meV, and so the Huang–Rhys factor is 19. That makes the band 0.83 eV wide at half its height in the cold, and 0.86 eV at 300 K. The two states' parabolas cross 4.7 eV up, which is the classical barrier to capture without light. Any error in DD-RSH-CAM's gap passes into these energies. Stiff modes rule the phonons' mean energy, so the Huang–Rhys factor is a lower bound. This hybrid's light, as it's calculated here, wasn't checked against measurement.", "The charge −1 is stable by only 0.07 eV, which is within this method's error, so it may not be stable at all.", "The search can miss holes that are trapped on separate anions, and the hybrid was given a further start for them only where its notes say so, on one choice of atoms. So a state with several holes may lie lower than any here, by some tenths of an eV or more, which would move or add levels on the valence band's side."]}, "run_times": ["HSE06 single point, with a search for lower states, in our DFT code, 2 runs (96 atoms): 658 to 1,261 s each on 8 vCPUs (AMD EPYC, Intel Xeon).", "HSE06 relaxation, with a search for lower states, in our DFT code, 6 runs (96 atoms): 410 to 4,665 s each on 8 vCPUs (AMD EPYC, Intel Xeon).", "HSE06 band edges of the host in our DFT code (12 atoms): 18 s on 16 vCPUs (AMD EPYC).", "HSE06 relaxation of the host's own cell in our DFT code (12 atoms): 39 s on 8 vCPUs (AMD EPYC).", "HSE06 band edges of the host in our DFT code (12 atoms): 88 s on 8 vCPUs (Intel Xeon).", "DD-RSH-CAM single point, with a search for lower states, in our DFT code, 2 runs (96 atoms): 489 to 839 s each on 8 vCPUs (AMD EPYC, Intel Xeon).", "DD-RSH-CAM relaxation, with a search for lower states, in our DFT code, 5 runs (96 atoms): 620 to 5,109 s each on 8 vCPUs (AMD EPYC, Intel Xeon).", "DD-RSH-CAM band edges of the host in our DFT code (12 atoms): 33 s on 16 vCPUs (AMD EPYC).", "DD-RSH-CAM relaxation of the host's own cell in our DFT code (12 atoms): 637 s on 8 vCPUs (Intel Xeon).", "DD-RSH-CAM band edges of the host in our DFT code (12 atoms): 148 s on 8 vCPUs (Intel Xeon).", "HSE06 single point of a reference in our DFT code, 2 runs (1 to 2 atoms): 17 to 61 s each on 8 vCPUs (AMD EPYC).", "r²SCAN single point, with a search for lower states, in our DFT code, 4 runs (96 atoms): 58 to 229 s each on 8 vCPUs (AMD EPYC, Intel Xeon).", "r²SCAN single point of a reference in our DFT code, 2 runs (1 to 2 atoms): 3 to 7 s each on 8 vCPUs (AMD EPYC)."]}